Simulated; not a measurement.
{"formula": "Rb2Hg2PdCl8", "space_group": "C2/m", "property": "lattice thermal conductivity", "of": {"temperature_K": 300}, "method": {"name": "the phonons' Boltzmann equation with three-phonon, four-phonon and isotope scattering, and wave-like tunnelling between branches, on forces from r²SCAN+rVV10", "program": "The DFT code, phono3py 4.13 and FourPhonon 1.3, with our own scripts for the force constants", "known_error": "In our tests near 300 K, some in PBEsol, crystals that were too anharmonic for this method or had imaginary modes came out at 0.3 to 4 times the measured value."}, "notes": ["An element's sites are numbered in the order in which the structure lists them.", "Wavevectors q are in the reciprocal axes of the conventional cell.", "The values leave out spin–orbit coupling.", "The remaining notes are on the crystal's structure and ground state.", "In our tests on compounds of Rh, Ir, Pd, Pt or Au with oxygen or a halogen, the gap in r²SCAN+rVV10 was typically 30 to 50% narrower than HSE06's, which may itself be too wide."], "caution": "Some of these results are doubtful; see the notes after them.", "structure": {"cell": {"a": 11.426, "b": 6.698, "c": 9.665, "beta": 109.36}, "sites": [["Rb", "4i", 0.3969, 0, 0.172], ["Hg", "4i", 0.1335, 0, 0.4015], ["Pd", "2a", 0, 0, 0], ["Cl", "4i", 0.0844, 0, 0.6937], ["Cl", "4i", 0.3503, 0, 0.5051], ["Cl", "8j", 0.1341, 0.2412, 0.1361]], "relaxed_in": "r²SCAN+rVV10", "starting_structure": "a calculated one from the Materials Project"}, "values": {"conductivity_W_per_m_K": null}, "ground_state": {"method": "r²SCAN+rVV10", "program": "dft", "energy_above_hull_meV_per_atom": 0, "magnetic_order": "none"}, "notes_on_the_results": {"notes": ["The conductivity isn't settled, since at 300 K the calculated widths of its phonons are on average 12.1% of their frequencies, and we trust this perturbation theory only up to 8%. Without four-phonon scattering, whose calculated rates are unsure once they are so high, the mean width would be 6.2%. The fitted force constants give no imaginary phonon.", "The solution itself came to 0.33 W/(m K), as a mean over directions. That and the figures below may be far off, and count as no values. In our tests, crystals that were too anharmonic mostly came out at 0.4 to 0.9 times their measured conductivities, but CuI at 4 times. The force constants were fitted to the forces in 108 randomly displaced supercells, with Born charges found by perturbation theory with r²SCAN.", "By direction, the solution came to 0.38 W/(m K) along a, 0.28 along b and 0.31 along c, and its principal values are 0.28, 0.31 and 0.40. The lowest lies along b.", "The heat capacity is 1.47 MJ/(m³ K). In displacements as large as classical thermal motion's, the cubic forces are 24% of the harmonic ones. The strongest bonds set that figure, which says little of a loosely held atom. Over all the modes, most of which carry little heat, the phonons' widths are on average 12.1% of their frequencies, and would be 6.2% without four-phonon scattering. Four-phonon collisions make 38% of the scattering of those that carry the heat.", "Half of the heat is carried by phonons below 23 cm⁻¹, and nine tenths below 116, in a spectrum that reaches 345 and whose widest gap runs from 203 to 271. Half is carried by free paths of over 4.5 nm, in modes that hold 0.67% of the heat capacity. Half is carried by phonons that are faster than 1.2 km/s, and half by those that live longer than 3.6 ps. These medians follow whichever modes still carry the heat, so more scattering can raise them.", "By frequency, in steps of 20 cm⁻¹ from zero, the shares of the heat are 44, 24, 9, 6, 4, 4, 2, 1, 1 and 2%, with 4% above 200. By branch, counted from the lowest at each wavevector, the first 6 carry 11, 24, 23, 9, 2 and 2%, and the other 33 together 28%.", "These are the 8 modes with the largest shares of the heat on this mesh of 630 wavevectors, each with its number of equivalent wavevectors, its frequency, speed and lifetime, and their joint share: branch 3 at q = (1/5, 0, 0), ×2, 19 cm⁻¹, 3.0 km/s, 16 ps, 6.0%; branch 3 at q = (1/5, 0, −1/7), ×2, 18 cm⁻¹, 2.7 km/s, 14 ps, 4.0%; branch 2 at q = (0, 0, 1/7), ×2, 8 cm⁻¹, 1.6 km/s, 45 ps, 3.7%; branch 3 at q = (0, 0, 1/7), ×2, 13 cm⁻¹, 2.4 km/s, 14 ps, 2.7%; branch 2 at q = (0, 1/9, 0), ×2, 8 cm⁻¹, 1.4 km/s, 31 ps, 2.2%; branch 1 at q = (1/5, 0, 0), ×2, 8 cm⁻¹, 1.3 km/s, 27 ps, 1.9%; branch 2 at q = (1/5, 0, −1/7), ×2, 11 cm⁻¹, 1.6 km/s, 18 ps, 1.9%; branch 2 at q = (1/5, 0, 0), ×2, 8 cm⁻¹, 1.3 km/s, 21 ps, 1.5%. The modes nearest Γ also stand for the longer waves that the mesh misses, so their shares, and those of the lowest frequencies, depend on the mesh. The four-phonon rates are sampled at random, so the lifetime and share of a mode that is scattered mostly that way can be far off.", "It would be 48% higher without four-phonon scattering, 1% higher with one isotope of each element, and the same by relaxation times, which treat every collision as resisting the flow. Tunnelling between modes gives 45% of it, or 0.15 W/(m K), which is left out of the shares of the heat above. Our own correction for the longest sound waves, which phono3py's mesh samples poorly, gives 8% of the conductivity. In grains of 100 nm, whose walls scatter every phonon, it is 0.31 W/(m K), or 94% as much. That includes 0.15 W/(m K) of tunnelling, which was calculated again with the walls' scattering added to the modes' widths. Of the heat in those grains, tunnelling aside, half is carried below 30 cm⁻¹ and nine tenths below 120, and the lowest three branches carry 53%. With tunnelling, the conductivity within such a grain is 0.35 W/(m K) along a, 0.27 along b and 0.29 along c. Tunnelling isn't calculated again for the mean values without four-phonon scattering and with one isotope of each element, but is held at 0.15 W/(m K).", "By the fitted force constants, the lowest optical mode at Γ is 25 cm⁻¹, moving the atoms mostly along b, with 87% of its kinetic energy on Hg and 13% on Cl; and the lowest mode of the waves that double the cell, at q = (0, 0, 1/2), is 15 cm⁻¹, moving the atoms mostly along b, with 50% of its kinetic energy on Hg, 22% on Cl (13% on Cl3) and 18% on Rb. Under 40 cm⁻¹ the fit can be off by tens of cm⁻¹, and can hide a weak instability. A mode can be low because its atoms are heavy, so these shares needn't show which atom is held most loosely.", "At 300 K its phonons are strongly damped. Heat then also shifts their frequencies, which is left out, and can change the value by a third or more.", "A separate calculation of its harmonic spectrum, by frozen waves, found no imaginary mode at its own wavevectors."]}, "run_times": {"this_property": ["Drawing of randomly displaced supercells: 2 s on 4 vCPUs (AMD EPYC).", "r²SCAN+rVV10 single point, 112 runs: from 8 s (39 atoms, 2×2×2 k-mesh) to 32 s (65 atoms, 12 k-points) on 16 vCPUs (AMD EPYC), summing to 29 min.", "r²SCAN DFPT permittivity and Born charges with their ground state (13 atoms, 48 k-points, further k-points of its own for the field's response): 20 s on 16 vCPUs (AMD EPYC).", "phono3py and FourPhonon, phonon Boltzmann transport with three-phonon scattering and randomly sampled four-phonon processes, after a fit of force constants to given forces (13 atoms, 630 three-phonon q-points): 7.6 min on 16 vCPUs (AMD EPYC).", "Together these used 9.9 vCPU-hours."]}}